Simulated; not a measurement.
{"formula": "Ra2PbThO6", "space_group": "R-3", "property": "spin–orbit splittings at the band edges", "method": {"name": "r²SCAN with spin–orbit coupling", "program": "dft", "known_error": "In our tests on 11 semiconductors with no atom heavier than tellurium, r²SCAN's split-off energies were typically 5% under the measured ones (in Carrier and Wei, arXiv:cond-mat/0403409), while its gaps are usually too narrow, and its spin splittings have had only one test against measurement (Sakano et al., arXiv:1205.3005)."}, "notes": ["The bands, and so the gap, were made self-consistent with spin–orbit coupling, with no atom moved.", "The crystal has an inversion, which with time reversal keeps every level twofold, so no band's spins are split.", "Coordinates of k are in the reciprocal axes of the conventional cell.", "The remaining notes are on the crystal's structure and ground state.", "Nearly all the compounds of Ra from which the hull is built are copies of like elements' compounds, so a missing competing phase is likelier than usual.", "The gap in r²SCAN is typically 20 to 30% too narrow, by our tests.", "With spin–orbit coupling a gap in r²SCAN is usually too narrow, so it needn't be nearer the real one than the gap without."], "values": {"r²SCAN_gap_without_the_coupling_eV": 2.77, "r²SCAN_gap_with_the_coupling_eV": 2.49, "valence_top_at": "zone-boundary point k = (0, 0, 1.5)", "conduction_bottom_at": "zone-boundary point k = (0, 0.5, 1)", "valence_spin_splitting_meV": 0, "valence_spin_splitting_coefficient_α_eV_Å": 0, "conduction_spin_splitting_meV": 0, "conduction_spin_splitting_coefficient_α_eV_Å": 0}, "structure": {"cell": {"a": 6.302, "c": 15.339}, "sites": [["Ra", "6c", 0, 0, 0.2494], ["Pb", "3a", 0, 0, 0], ["Th", "3b", 0, 0, 0.5], ["O", "18f", 0.008, 0.4641, 0.7485]], "relaxed_in": "r²SCAN", "starting_structure": "a guess, made by putting other elements into another crystal's structure, with its cell estimated from like compounds, by learned potentials and a fit to DFT's volumes"}, "ground_state": {"method": "r²SCAN", "program": "dft", "energy_above_hull_meV_per_atom": 8, "magnetic_order": "none"}, "notes_on_the_results": {"notes": ["Without the coupling, neither edge is a threefold level that lies clear of the other bands, so no split-off energy is given."]}, "run_times": {"this_property": ["r²SCAN+SOC single point with band energies (10 atoms, 4×4×4 k-mesh, with a search for the band edges over many further k-points): 1.8 min on 16 vCPUs (Intel Xeon)."]}}